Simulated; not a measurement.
{"formula": "CaBiF5", "space_group": "C2/c", "property": "effective masses", "method": {"name": "r²SCAN without spin–orbit coupling or phonons, as the bare bands' conductivity masses, averaged over each edge's carriers at 300 K", "program": "The DFT code and BoltzTraP2 26.3.1", "known_error": "Without spin–orbit coupling, masses in compounds of Tl, Pb, Bi, Po or At can be far off, and in our tests on two lead chalcogenides were about four times the measured ones or more."}, "notes": ["A carrier's mass is the harmonic mean over directions.", "The distance to the next band is the least at one k-point, among the states within 0.1 eV of the edge.", "Spin–orbit coupling on its heavy atoms can change the masses markedly.", "Values are capped at 50 mₑ. A heavier mass is only rough, and the interpolation's noise can make it far too light.", "Coordinates of k are in the reciprocal axes of the conventional cell.", "The remaining notes are on the crystal's structure and ground state.", "Without spin–orbit coupling, the gap in r²SCAN of a compound of Pb, Bi or Po can be far wider than the real one, as it is in PbTe and Bi₂Te₃.", "With spin–orbit coupling a gap in r²SCAN is usually too narrow, so it needn't be nearer the real one than the gap without."], "caution": "The crystal's structure or ground state is in some doubt; see the notes after the results.", "values": {"electron_mass_mₑ": 1.7, "electron_masses_by_direction_mₑ": {"along c": 0.66, "along b": 4.3, "normal to the bc plane": "over 50"}, "electron_density_of_states_mass_mₑ": 5.4, "effective_density_of_conduction_states_at_300_K_per_cm3": 3.1e+20, "conduction_bottom_at": "near k = (0, 0.51, 0)", "distance_to_the_next_conduction_band_eV": 1.14, "hole_mass_mₑ": 1.4, "hole_masses_by_direction_mₑ": {"at 5° from the normal to the bc plane": 1.2, "at 5° from c": 1.4, "along b": 1.6}, "hole_density_of_states_mass_mₑ": 2.1, "effective_density_of_valence_states_at_300_K_per_cm3": 7.6e+19, "valence_top_at": "near k = (0, 0.51, 0)", "distance_to_the_next_valence_band_eV": 0.42}, "structure": {"cell": {"a": 9.687, "b": 7.099, "c": 8.332, "beta": 114.63}, "sites": [["Ca", "4e", 0, 0.4699, 0.25], ["Bi", "4a", 0, 0, 0], ["F", "4e", 0, 0.1358, 0.25], ["F", "8f", 0.0138, 0.3135, 0.9569], ["F", "8f", 0.2497, 0.4672, 0.3643]], "relaxed_in": "r²SCAN", "starting_structure": "a calculated one from the Alexandria database"}, "ground_state": {"method": "r²SCAN", "program": "dft", "energy_above_hull_meV_per_atom": 137, "magnetic_order": "none"}, "notes_on_the_results": {"notes": ["Electrons, whose edge lies at a point near k = (0, 0.51, 0): 0.66 mₑ along c, 4.33 along b and 200 normal to the bc plane, with a harmonic mean of 1.70. Their density-of-states mass, with all bands and valleys, is 5.38 mₑ. At the edge's own wavevector, the next band lies 1.49 eV higher. Among the states within 0.1 eV of the edge, that vertical distance falls to about 1.14 eV.", "The remaining notes are on the crystal's structure and ground state.", "Another structure of this formula, one from the Materials Project in space group P2_1/c, lies 99 meV per atom below the crystal."]}, "run_times": {"this_property": ["r²SCAN single point with band energies, 5 runs (14 atoms, 45 k-points): from 11 s (bands at 72 k-points) to 22 s (bands at 320 k-points) on 16 vCPUs (AMD EPYC), summing to 87 s.", "r²SCAN single point with band energies (14 atoms, 45 k-points, bands at 1 k-point): 9 s on 4 vCPUs (AMD EPYC).", "BoltzTraP2, band interpolation and Boltzmann transport (14 atoms, 3 bands, 579 irreducible k-points): 9 s on 4 vCPUs (AMD EPYC).", "Together these used 24 vCPU-minutes."]}}